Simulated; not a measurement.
{"material": "amorphous SiO₂/largely crystalline HfO₂ with an oxide layer of 75% Al and 25% Hg", "family": "dipole layers between amorphous silica and largely crystalline hafnia", "design": {"dopant": "Al", "codopant": "Hg", "share": 25}, "added_cations_1e14_per_cm2": {"Al": 5.44, "Hg": 1.81}, "method": "Learned potentials made this structure. NEP89 quenched the two films, and PET-MAD relaxed them, and then, with every mass set to 25 u, melted the middle of the stack at 5000 K, held it at 3200 K for 4.5 ps, cooled it to 1400 K in 9 ps and then to 100 K, and relaxed it. r²SCAN at 500 eV (PAW, Γ point, dipole correction) then relaxed it for up to 12 steps, towards 0.12 eV/Å. Atoms tagged 0 stayed where the potentials put them, and those tagged 2 moved as one body. The undoped stacks' and crystalline oxides' values were calculated beforehand in the DFT code, with the same PAW files. A threshold shift is the vacuum step of a blank, which is the same stack with a layer of HfO₂, less this stack's.", "check_against_measurements": "This method missed its check: for six elements, differences between mean shifts were 0.32 V off, where 0.25 was allowed and predicting no change gives 0.44. That supports a large change's direction, and not its size. The other quantities are unchecked. Measured with Al alone, in other stacks: +40 mV for each 10¹⁴/cm² (Suarez-Segovia et al., IEEE Electron Device Letters), and +0.12 V for 0.56 nm of its oxide (Zheng et al., IEEE Transactions on Electron Devices, 2022). No measured shift was compared for Hg.", "limits": "There is no silicon channel, gate metal or fixed charge, and the layer was put at the interface by hand. The potentials have no explicit long-range electrostatics. PET-MAD's energies favour large dipoles more than r²SCAN's do, so it probably exaggerates differences between layers. The slab's free faces can set its gap. The melt's height is fixed by an assumed volume for each oxide, which the added thickness mostly repeats.", "note": "This is one small glass. Its step scatters from glass to glass by 0.6 to 1.2 V, depending on the layer, so only the mean of many is a prediction. A state's shares are as the DFT code divides it among the atoms, and another division would give other shares.", "zero_of_the_shifts": "The blank only adds HfO₂ to HfO₂, which should shift nothing, yet its vacuum step lies 0.26 ± 0.05 V from that of the stack with no layer, for an unknown cause. So the zero of these shifts is unsure by about that much, and those from the blank were mostly more negative than the measured ones.", "threshold_shift_of_all_cells_V": {"mean": -0.363, "standard_error": 0.088, "cells": 101, "mean_from_the_stack_with_no_layer": -0.082}, "r2SCAN": {"vacuum_step_hafnia_less_silica_eV": -1.541, "slab_gap_eV": 1.081, "highest_filled_state_shares": {"O": 0.94, "Si": 0.01, "Hf": 0.01, "Al": 0.03, "Hg": 0.01}, "lowest_empty_state_shares": {"O": 0.47, "Si": 0.01, "Hf": 0.02, "Al": 0.01, "Hg": 0.49}, "threshold_shift_V": 0.04, "largest_force_left_eV_per_angstrom": 0.558, "dopants": {"Al": {"effective_coordination_number": 4.17, "oxygen_bond_angstrom": 1.797, "share_of_its_oxygens_on_Si": 0.33, "share_of_its_oxygens_on_Hf": 0.62}, "Hg": {"effective_coordination_number": 2.93, "oxygen_bond_angstrom": 2.225, "share_of_its_oxygens_on_Si": 0.33, "share_of_its_oxygens_on_Hf": 0.67}}, "Si_O_Si_bridges": 44, "oxygens_on_one_Si": 8, "O_O_bonds": 0}, "structure_from_the_learned_potentials": {"cell_angstrom": [10.5, 10.5, 29.0], "elements": "O Si O O O O Si O O O Si O O O Si O O Si O Si O Si O O O Si O Si Si O Si Si O O O O Si O O O O O Si O O O O O Si Si Si Si O O O O O O O O Si O O Si Si Si O O Si O Si O O Hf O Hf Hf Hf Hf O Hf O Hf Hf O O Hf O Hf O Hf O Hf O O Hf O O O Hf O Hf O O O O O O O O O O Hf O O O O O O O O O O O Hf Hf Hf O Hf O O Hf O O O O Hf O Hf O Hf O O O Al O O O Al O Al O O Hg O Al Al Hg O O Al O O", "tags": "0101000010011010010001010111010000100011110111101101010110111110100100111122112212211212121122221111122122211221212221111222122111121211122221211111111111111111111", "positions_angstrom": [[2.121, 7.28, 5.418], [6.416, 8.58, 10.188], [10.264, 1.556, 8.153], [6.026, 1.101, 14.552], [2.691, 8.242, 7.907], [8.355, 8.876, 6.972], [4.831, 10.38, 6.301], [0.05, 10.174, 6.192], [5.602, 4.352, 11.088], [6.27, 8.581, 8.54], [0.687, 0.964, 6.929], [10.287, 8.816, 11.971], [1.325, 2.606, 10.203], [10.127, 7.461, 5.789], [0.743, 7.549, 11.566], [0.096, 8.623, 8.205], [5.405, 4.219, 6.568], [5.261, 5.76, 10.373], [1.073, 3.748, 7.758], [0.381, 2.865, 8.912], [3.674, 9.359, 5.723], [8.884, 3.739, 10.792], [3.021, 3.514, 5.894], [7.881, 9.04, 10.749], [0.8, 4.905, 5.434], [6.657, 2.705, 14.574], [8.212, 7.375, 12.761], [4.299, 0.78, 14.55], [0.868, 6.426, 6.001], [9.636, 3.818, 9.368], [1.425, 3.586, 6.182], [3.498, 0.993, 8.524], [4.831, 1.484, 5.827], [4.603, 10.494, 7.894], [5.394, 1.727, 11.337], [6.742, 6.724, 6.81], [9.913, 8.779, 6.742], [4.023, 2.496, 8.126], [3.434, 0.67, 10.131], [1.962, 4.632, 11.798], [8.162, 9.935, 13.296], [8.168, 5.055, 11.422], [6.857, 8.356, 7.054], [3.754, 6.175, 10.745], [0.247, 5.677, 16.78], [10.02, 3.353, 11.867], [6.197, 7.046, 10.679], [1.055, 6.288, 7.62], [2.976, 5.856, 12.13], [8.965, 5.975, 12.502], [1.317, 7.613, 8.51], [8.623, 8.855, 12.211], [0.813, 2.128, 5.779], [9.344, 5.326, 13.912], [2.126, 0.716, 7.672], [4.09, 0.192, 12.97], [3.348, 2.018, 14.822], [6.137, 9.443, 6.058], [7.655, 2.712, 10.576], [1.385, 7.574, 10.088], [4.514, 0.384, 11.376], [1.583, 2.37, 12.989], [6.082, 9.662, 17.936], [5.452, 5.758, 7.181], [6.356, 2.987, 11.512], [3.242, 7.932, 6.39], [4.287, 6.706, 6.574], [5.317, 9.561, 10.879], [4.372, 2.923, 6.583], [5.309, 5.519, 8.788], [1.144, 3.227, 11.744], [4.062, 5.597, 13.262], [6.011, 1.623, 17.814], [7.555, 5.564, 18.254], [2.525, 3.317, 21.561], [4.275, 4.731, 22.047], [4.245, 5.738, 18.198], [9.5, 3.081, 19.39], [4.274, 9.979, 22.06], [6.029, 5.843, 21.767], [6.031, 8.378, 19.432], [9.524, 3.314, 21.565], [0.774, 4.729, 22.047], [2.524, 8.298, 19.404], [4.26, 1.885, 19.612], [2.524, 0.591, 21.764], [9.581, 8.399, 19.533], [4.274, 8.605, 23.532], [0.831, 0.467, 18.141], [7.771, 3.356, 23.52], [4.265, 0.411, 17.942], [5.518, 3.686, 15.064], [9.526, 2.063, 23.149], [2.524, 8.565, 21.577], [4.271, 3.359, 23.518], [0.776, 9.977, 22.06], [9.532, 1.708, 17.738], [4.317, 7.172, 19.692], [0.732, 1.936, 19.615], [9.38, 4.63, 15.753], [7.736, 9.712, 19.941], [7.777, 4.729, 22.05], [0.774, 6.163, 23.578], [9.553, 9.648, 18.042], [4.275, 0.92, 23.577], [6.022, 3.319, 21.563], [6.022, 8.567, 21.577], [0.136, 2.954, 15.397], [7.769, 4.436, 19.989], [0.775, 0.919, 23.579], [0.778, 3.358, 23.518], [8.185, 0.304, 16.025], [2.525, 7.31, 23.156], [4.256, 4.442, 19.942], [7.78, 6.163, 23.581], [9.524, 0.586, 21.769], [6.027, 0.592, 21.767], [0.703, 4.51, 19.748], [7.705, 5.908, 16.215], [7.799, 1.902, 19.607], [8.997, 4.222, 17.801], [9.526, 5.841, 21.763], [9.523, 8.563, 21.576], [4.275, 6.164, 23.576], [5.971, 2.943, 19.435], [7.773, 9.977, 22.062], [6.025, 2.067, 23.148], [0.624, 7.153, 19.317], [2.54, 3.024, 19.391], [0.826, 9.692, 19.957], [2.05, 7.204, 12.491], [2.526, 2.068, 23.146], [4.285, 9.694, 19.813], [2.524, 5.844, 21.762], [2.537, 1.637, 17.842], [2.586, 4.451, 17.993], [7.737, 0.423, 18.117], [7.775, 0.918, 23.582], [9.526, 7.31, 23.156], [0.775, 8.605, 23.532], [6.027, 7.312, 23.158], [2.57, 6.884, 17.918], [7.77, 8.603, 23.534], [6.004, 7.02, 17.843], [1.187, 5.684, 18.305], [4.197, 10.389, 15.894], [5.926, 4.413, 18.055], [2.483, 4.482, 15.04], [1.814, 2.865, 14.665], [7.952, 7.189, 19.41], [6.233, 7.0, 16.018], [4.683, 6.057, 16.007], [6.543, 8.475, 15.223], [1.783, 6.564, 15.218], [10.298, 6.267, 11.636], [4.219, 4.818, 14.82], [7.228, 9.986, 14.794], [1.171, 9.048, 15.441], [8.09, 2.817, 15.364], [0.519, 0.468, 16.043], [9.53, 1.562, 15.905], [6.93, 3.038, 13.014], [2.455, 9.626, 17.933]]}, "structure_after_r2SCAN": {"cell_angstrom": [10.5, 10.5, 29.0], "elements": "O Si O O O O Si O O O Si O O O Si O O Si O Si O Si O O O Si O Si Si O Si Si O O O O Si O O O O O Si O O O O O Si Si Si Si O O O O O O O O Si O O Si Si Si O O Si O Si O O Hf O Hf Hf Hf Hf O Hf O Hf Hf O O Hf O Hf O Hf O Hf O O Hf O O O Hf O Hf O O O O O O O O O O Hf O O O O O O O O O O O Hf Hf Hf O Hf O O Hf O O O O Hf O Hf O Hf O O O Al O O O Al O Al O O Hg O Al Al Hg O O Al O O", "tags": "0101000010011010010001010111010000100011110111101101010110111110100100111122112212211212121122221111122122211221212221111222122111121211122221211111111111111111111", "positions_angstrom": [[2.121, 7.28, 5.418], [6.377, 8.529, 10.159], [10.264, 1.556, 8.153], [5.812, 0.87, 14.417], [2.691, 8.242, 7.907], [8.355, 8.876, 6.972], [4.831, 10.38, 6.301], [0.05, 10.174, 6.192], [5.541, 4.34, 11.072], [6.27, 8.581, 8.54], [0.687, 0.964, 6.929], [10.246, 8.766, 11.998], [1.316, 2.54, 10.179], [10.127, 7.461, 5.789], [0.653, 7.514, 11.499], [0.096, 8.623, 8.205], [5.405, 4.219, 6.568], [5.142, 5.734, 10.353], [1.073, 3.748, 7.758], [0.381, 2.865, 8.912], [3.674, 9.359, 5.723], [8.789, 3.602, 10.734], [3.021, 3.514, 5.894], [7.886, 8.893, 10.666], [0.8, 4.905, 5.434], [6.456, 2.48, 14.427], [8.187, 7.283, 12.71], [4.121, 0.528, 14.343], [0.868, 6.426, 6.001], [9.613, 3.79, 9.368], [1.425, 3.586, 6.182], [3.498, 0.993, 8.524], [4.831, 1.484, 5.827], [4.603, 10.494, 7.894], [5.192, 1.736, 11.285], [6.742, 6.724, 6.81], [9.913, 8.779, 6.742], [4.023, 2.496, 8.126], [3.317, 0.58, 10.084], [1.756, 4.49, 11.849], [8.029, 9.853, 13.171], [8.098, 4.922, 11.4], [6.857, 8.356, 7.054], [3.57, 6.012, 10.673], [0.122, 5.601, 16.372], [9.888, 3.122, 11.819], [6.003, 7.052, 10.732], [1.055, 6.288, 7.62], [2.826, 5.668, 12.059], [8.942, 5.91, 12.358], [1.317, 7.613, 8.51], [8.57, 8.767, 12.142], [0.813, 2.128, 5.779], [9.485, 5.264, 13.728], [2.126, 0.716, 7.672], [3.892, 0.033, 12.786], [3.134, 1.667, 14.834], [6.137, 9.443, 6.058], [7.522, 2.64, 10.459], [1.446, 7.628, 10.114], [4.425, 0.329, 11.26], [1.477, 2.099, 12.891], [5.831, 9.434, 17.687], [5.452, 5.758, 7.181], [6.24, 2.929, 11.413], [3.242, 7.932, 6.39], [4.287, 6.706, 6.574], [5.357, 9.594, 10.822], [4.372, 2.923, 6.583], [5.309, 5.519, 8.788], [1.018, 3.035, 11.714], [3.948, 5.479, 13.157], [5.753, 1.385, 17.551], [7.357, 5.324, 17.983], [2.296, 3.05, 21.281], [4.046, 4.464, 21.766], [4.031, 5.488, 17.923], [9.305, 2.869, 19.136], [4.046, 9.711, 21.78], [5.8, 5.576, 21.486], [5.823, 8.12, 19.166], [9.295, 3.046, 21.285], [0.546, 4.461, 21.766], [2.293, 8.025, 19.13], [4.047, 1.618, 19.382], [2.296, 0.324, 21.484], [9.355, 8.143, 19.268], [4.045, 8.337, 23.252], [0.567, 0.225, 17.964], [7.542, 3.088, 23.239], [4.053, 0.202, 17.85], [5.272, 3.412, 14.881], [9.297, 1.795, 22.868], [2.295, 8.298, 21.296], [4.043, 3.092, 23.237], [0.547, 9.709, 21.78], [9.346, 1.502, 17.496], [4.092, 6.921, 19.398], [0.499, 1.692, 19.402], [9.154, 4.389, 15.48], [7.506, 9.447, 19.655], [7.548, 4.462, 21.77], [0.546, 5.896, 23.297], [9.316, 9.436, 17.804], [4.047, 0.653, 23.297], [5.793, 3.051, 21.282], [5.794, 8.299, 21.297], [-0.057, 2.732, 15.215], [7.544, 4.175, 19.672], [0.547, 0.651, 23.298], [0.549, 3.09, 23.237], [7.978, 0.11, 15.824], [2.296, 7.042, 22.876], [4.035, 4.173, 19.633], [7.552, 5.895, 23.3], [9.296, 0.318, 21.489], [5.798, 0.324, 21.486], [0.512, 4.264, 19.458], [7.485, 5.635, 15.896], [7.585, 1.675, 19.312], [8.981, 4.163, 17.552], [9.297, 5.574, 21.482], [9.294, 8.295, 21.295], [4.046, 5.897, 23.296], [5.756, 2.722, 19.167], [7.545, 9.709, 21.782], [5.796, 1.799, 22.867], [0.391, 6.891, 18.999], [2.302, 2.793, 19.135], [0.616, 9.42, 19.663], [1.852, 7.005, 12.581], [2.297, 1.8, 22.866], [4.027, 9.446, 19.545], [2.295, 5.576, 21.481], [2.305, 1.367, 17.631], [2.35, 4.21, 17.708], [7.509, 0.181, 17.895], [7.546, 0.65, 23.302], [9.298, 7.042, 22.876], [0.546, 8.337, 23.252], [5.798, 7.045, 22.878], [2.358, 6.65, 17.593], [7.542, 8.336, 23.253], [5.828, 6.776, 17.578], [0.982, 5.448, 18.004], [3.939, 9.856, 15.502], [5.732, 4.175, 17.764], [2.328, 4.197, 14.811], [1.652, 2.59, 14.562], [7.742, 6.937, 19.136], [6.034, 6.776, 15.763], [4.474, 5.86, 15.781], [6.358, 8.255, 14.982], [1.406, 6.274, 14.804], [10.169, 6.262, 11.353], [4.03, 4.592, 14.655], [7.049, 9.768, 14.612], [1.846, 9.275, 15.339], [7.892, 2.621, 15.216], [0.336, 0.227, 15.81], [9.338, 1.322, 15.69], [6.84, 2.861, 12.911], [2.226, 9.362, 17.634]]}, "run_times": ["melt and quench of 2 cells with the learned potential PET-MAD, 64 runs (163 atoms): 2,232 to 5,127 s each on 4 vCPUs (AMD EPYC, Intel Xeon).", "r²SCAN relaxation, 123 runs (163 atoms): 96 to 1,731 s each on 16 vCPUs (AMD EPYC, Intel Xeon).", "HSE06 single point, 3 runs (163 atoms): 412 to 767 s each on 16 vCPUs (AMD EPYC, Intel Xeon)."]}